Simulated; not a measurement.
{"formula": "SrCa2Pd6PtB2", "space_group": "R-3m", "property": "orbital make-up of the electronic states", "method": {"name": "r²SCAN, with Löwdin's projections of the states", "program": "our DFT code", "known_error": "In our tests on 61 crystals, our DFT code and VASP agreed within 0.05 eV on a centre and 1 point on a share nine times in ten, but another choice of orbitals often changes a share by 10 to 60% of itself, and typically moves a centre by 0.1 eV, or by 0.3 for an early metal's d and 0.7 for a metal's p."}, "notes": ["Our DFT code projects the states on free atoms' orbitals, made orthogonal by Löwdin's method, and our own script averages over energy, so counts and shares are approximate.", "A shell's centre is the mean energy of the middle 80% of its filled states, over all its element's atoms, and its marks are the means around their 10% and 90% points. Its count includes its share of the bonds, so a formally empty shell has one too.", "Energies are from the Fermi level, and states are counted down to −12 eV, or −17 for B 2p. A shell may have gaps between its marks, so its centre is a mean and needn't be a level. Weight in a distant band can pull a mark far out, and the centre too.", "Densities of states are of both spins, and are converged to about 5%, except beside narrow peaks and in dips. Those at the Fermi level are averaged over about 0.1 eV, so beside a steep edge they take in its tail.", "The rest of the states lies in shells that aren't named, such as most elements' outer s, or in no orbital, as between the atoms. Most metals' empty p shells aren't projected on, so their neighbours' counts and shares take in part of that weight.", "The empty d shells of Sr and Ca are projected on for the shares, and not for the counts.", "The d shells of Sr and Ca are wide enough to take in part of the neighbours' states, so their weight at the Fermi level can be too high.", "These states are calculated without spin–orbit coupling, which would split Pt 5d."], "values": {"filled_shells": {"Pd 4d": {"electrons_per_atom": 9.3, "centre_eV": -3.56, "lower_mark_eV": -5.5, "upper_mark_eV": -1.9}, "Pt 5d": {"electrons_per_atom": 9.3, "centre_eV": -2.66, "lower_mark_eV": -4.2, "upper_mark_eV": -1.3}, "B 2p": {"electrons_per_atom": 2.4, "centre_eV": -4.47, "lower_mark_eV": -6.3, "upper_mark_eV": -0.8}}, "states_at_the_fermi_level_per_eV_per_atom": 0.21, "mean_states_per_eV_per_atom_in_ranges_from_the_fermi_level": {"−1.5 to 0 eV": 0.43, "−0.3 to 0 eV": 0.19, "0 to 0.3 eV": 0.27, "0 to 1.5 eV": 0.39}, "shares_at_the_fermi_level_percent": {"Pd 4d": 24, "B 2p": 23, "Ca 3d": 13, "Pt 5d": 5, "Sr 4d": 5, "the rest": 29}, "states_at_the_fermi_level_per_eV_per_atom_of_its_element": {"Sr 4d": 0.12, "Ca 3d": 0.17, "Pd 4d": 0.1, "Pt 5d": 0.14, "B 2p": 0.3}}, "structure": {"cell": {"a": 5.539, "c": 22.82}, "sites": [["Sr", "3a", 0, 0, 0], ["Ca", "6c", 0, 0, 0.1472], ["Pd", "18h", 0.1652, 0.8348, 0.398], ["Pt", "3b", 0, 0, 0.5], ["B", "6c", 0, 0, 0.3311]], "relaxed_in": "r²SCAN", "starting_structure": "a calculated one from the Open Quantum Materials Database"}, "ground_state": {"method": "r²SCAN", "program": "our DFT code", "energy_above_hull_meV_per_atom": 53, "magnetic_order": "none"}, "notes_on_the_results": {"notes": ["Within 1.5 eV of the Fermi level the density of states, per eV and atom and averaged over about 0.1 eV, is highest (0.77) at −1.45 eV. Within 1.5 eV of the Fermi level it is lowest (0.18) at −0.15 eV."]}, "run_times": {"this_property": ["Our DFT code, r²SCAN single point with density of states, 2 runs (12 atoms, 8×8×8 k-mesh, 14×14×14 k-mesh for the density of states): 36 to 63 s each on 16 vCPUs.", "Of these, the runs added for the analysis of the shells (methods run: r²SCAN) used 17 vCPU-minutes.", "Of these, the runs added for the analysis of the Fermi level (methods run: r²SCAN) used 9.6 vCPU-minutes.", "A calculation may also rest on runs that weren't added for it."]}}